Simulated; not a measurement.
{"material": "amorphous SiO₂/largely crystalline HfO₂ with an oxide layer of 50% Eu and 50% Lu, at 10.9×10¹⁴ cations/cm²", "family": "thinner and thicker dipole layers between amorphous silica and largely crystalline hafnia", "design": {"dopant": "Eu", "codopant": "Lu", "share": 50, "cations": 12}, "added_cations_1e14_per_cm2": {"Eu": 5.44, "Lu": 5.44}, "method": "Learned potentials made this structure. NEP89 quenched the two films, and PET-MAD relaxed them, and then, with every mass set to 25 u, melted the middle of the stack at 5000 K, held it at 3200 K for 4.5 ps, cooled it to 1400 K in 9 ps and then to 100 K, and relaxed it. r²SCAN in VASP at 420 eV (PAW, Γ point, dipole correction) then relaxed it for up to 12 steps, towards 0.12 eV/Å. Atoms tagged 0 stayed where the potentials put them, and those tagged 2 moved as one body. A threshold shift is the vacuum step of a blank, which is the same stack with a layer of HfO₂, less this stack's. The learned potential is poor for open 4f shells, so it melted Y in place of Eu, and only the DFT relaxation tells the two apart. There Eu is trivalent, with its 4f electrons held in the core, so their levels are left out of the gap. Our DFT code has no PAW file of Eu, Gd or Yb with 4f in the core, so VASP calculated these cells. The undoped ones are our DFT code's. The blank's layer has as many cations as this one. What HSE06 adds to the blank is taken from a blank with eight. No cell was tested for whether bonds still join the silica to the hafnia.", "check_against_measurements": "At this dose the method failed its check. With La, Al and Y, mean shifts from the blank were 0.37 V off, where predicting no shift gives 0.29, though the three came out in the measured order. From the stack with no layer, which wasn't the check's zero, they were 0.20 V off. The measured values were interpolated or scaled from other doses, and the other elements and quantities are unchecked at this one. No measured shift was compared for Eu. No measured shift was compared for Lu.", "limits": "There is no silicon channel, gate metal or fixed charge, and the layer was put at the interface by hand. The potentials have no explicit long-range electrostatics. PET-MAD's energies favour large dipoles more than r²SCAN's do, so it probably exaggerates differences between layers. The slab's free faces can set its gap. The melt's height is fixed by an assumed volume for each oxide, which the added thickness mostly repeats.", "note": "This is one small glass. Its step scatters from glass to glass by 0.6 to 1.2 V, depending on the layer, so only the mean of many is a prediction. A state's shares are of its weight inside VASP's PAW spheres, and another division would give other shares.", "zero_of_the_shifts": "The blank only adds HfO₂ to HfO₂, which should shift nothing, yet its vacuum step lies 0.41 ± 0.05 V from that of the stack with no layer, for an unknown cause. So the zero of these shifts is unsure by about that much, and those from the blank were mostly more negative than the measured ones.", "threshold_shift_of_all_cells_V": {"mean": -0.545, "standard_error": 0.083, "cells": 128, "mean_from_the_stack_with_no_layer": -0.135}, "r2SCAN": {"vacuum_step_hafnia_less_silica_eV": -1.456, "slab_gap_eV": 4.125, "highest_filled_state_shares": {"O": 0.94, "Si": 0.01, "Hf": 0.0, "Lu": 0.01, "Eu": 0.04}, "lowest_empty_state_shares": {"O": 0.14, "Si": 0.0, "Hf": 0.78, "Lu": 0.04, "Eu": 0.04}, "threshold_shift_V": -0.483, "largest_force_left_eV_per_angstrom": 0.502, "dopants": {"Eu": {"effective_coordination_number": 5.58, "oxygen_bond_angstrom": 2.326, "share_of_its_oxygens_on_Si": 0.33, "share_of_its_oxygens_on_Hf": 0.56}, "Lu": {"effective_coordination_number": 5.24, "oxygen_bond_angstrom": 2.179, "share_of_its_oxygens_on_Si": 0.25, "share_of_its_oxygens_on_Hf": 0.64}}, "Si_O_Si_bridges": 43, "oxygens_on_one_Si": 10, "O_O_bonds": 0}, "structure_from_the_learned_potentials": {"cell_angstrom": [10.5, 10.5, 30.0], "elements": "O O Si O O O O Si O O O Si O O O Si O Si Si O O O O O O O Si O Si Si O O O Si O O Si O Si O Si O O O O Si O O Si O Si O O O O Si O O Si O O Si Si O O Si Si O Si Si O O O Hf O Hf O Hf Hf Hf Hf Hf O O O O O Hf O O O O O O O Hf O Hf O Hf O Hf O O Hf O Hf O Hf O O O Hf O O O O Hf O O O O O Hf O Hf Hf O O O Hf O Hf O O O O Hf O Hf O O O O O O Lu O O O O O O O Eu Lu O O Eu Eu Eu Lu O Eu O O O Lu Eu O O Lu O Lu", "tags": "011101100111100111110100110110010101000001100110000011000111101100001101111222121222221211121211222122211122121111222122121211211211111122222121111111111111111111111111111111", "positions_angstrom": [[8.967, 6.445, 8.13], [7.426, 8.207, 14.782], [2.458, 2.922, 11.595], [4.828, 6.923, 9.633], [9.405, 0.626, 8.017], [0.343, 5.936, 12.135], [9.337, 4.752, 10.268], [9.169, 3.607, 6.262], [5.308, 5.463, 5.303], [5.684, 4.941, 10.836], [8.301, 8.386, 12.222], [7.601, 7.055, 11.672], [3.576, 6.338, 12.001], [7.286, 8.563, 7.894], [1.901, 3.538, 7.543], [0.694, 9.415, 13.528], [7.09, 10.404, 13.381], [2.054, 4.373, 8.914], [9.092, 0.019, 9.448], [2.461, 9.949, 9.719], [4.008, 9.13, 7.383], [3.652, 4.681, 9.05], [6.119, 5.39, 7.735], [0.86, 5.498, 8.804], [2.037, 1.35, 11.554], [4.771, 1.235, 13.806], [3.455, 10.267, 8.379], [7.393, 0.443, 16.841], [1.35, 0.066, 10.788], [6.698, 5.622, 6.184], [3.082, 10.198, 5.221], [2.066, 3.628, 13.008], [2.336, 0.606, 7.555], [8.098, 9.148, 13.621], [7.866, 4.524, 5.836], [10.343, 0.587, 10.326], [9.377, 0.523, 6.39], [7.292, 7.122, 5.828], [1.704, 3.716, 5.941], [3.676, 7.601, 5.088], [1.979, 0.696, 5.96], [0.954, 9.471, 11.914], [8.207, 5.724, 12.368], [3.804, 6.419, 7.267], [4.608, 0.813, 8.901], [5.635, 3.448, 11.426], [5.378, 0.1, 11.387], [8.884, 2.026, 5.937], [8.414, 7.812, 8.805], [9.402, 3.874, 7.847], [4.685, 5.792, 8.458], [0.396, 0.261, 5.812], [9.647, 3.653, 12.838], [6.289, 3.446, 12.894], [2.661, 4.949, 5.378], [9.754, 5.168, 8.752], [0.123, 4.007, 5.579], [1.773, 3.55, 10.278], [5.494, 0.024, 13.022], [6.016, 7.135, 12.133], [7.649, 7.164, 10.088], [7.172, 8.71, 6.26], [9.63, 4.966, 11.868], [7.474, 0.277, 9.76], [8.358, 9.813, 5.891], [4.127, 9.036, 5.766], [3.829, 6.07, 5.685], [2.122, 2.226, 5.384], [4.897, 6.347, 11.157], [5.918, 0.84, 10.03], [5.762, 9.239, 5.594], [9.428, 8.919, 9.346], [2.265, 9.894, 18.965], [6.044, 1.876, 17.135], [10.344, 10.203, 17.021], [3.885, 9.46, 23.378], [0.384, 5.579, 24.858], [2.132, 1.624, 24.481], [1.128, 8.861, 17.648], [7.38, 4.216, 23.388], [5.874, 5.728, 20.756], [2.133, 6.876, 24.486], [9.123, 5.626, 22.906], [7.385, 8.024, 24.912], [9.121, 0.376, 22.894], [0.383, 8.022, 24.908], [3.475, 9.214, 21.205], [0.383, 4.213, 23.383], [5.662, 9.938, 19.224], [6.216, 3.229, 15.605], [3.926, 1.502, 21.093], [5.636, 8.346, 23.097], [4.164, 5.623, 14.686], [2.132, 5.625, 22.902], [7.71, 6.885, 20.735], [0.128, 5.239, 17.002], [7.38, 2.771, 24.91], [7.382, 9.462, 23.378], [9.129, 3.1, 23.094], [9.58, 5.888, 20.746], [9.132, 8.346, 23.094], [0.382, 9.461, 23.379], [7.377, 0.329, 24.852], [0.207, 4.273, 21.252], [7.03, 8.434, 19.638], [0.406, 10.161, 21.179], [9.128, 1.625, 24.48], [5.631, 3.099, 23.096], [2.868, 7.329, 20.534], [5.634, 5.628, 22.904], [4.85, 7.582, 16.513], [2.563, 9.135, 16.393], [7.706, 3.133, 19.704], [9.346, 1.844, 19.416], [3.884, 0.326, 24.851], [2.134, 3.096, 23.091], [0.383, 2.769, 24.903], [9.047, 0.305, 20.675], [5.63, 0.376, 22.892], [3.883, 8.021, 24.908], [6.232, 4.758, 19.104], [2.133, 8.346, 23.094], [7.497, 4.417, 21.296], [5.634, 6.875, 24.49], [1.284, 0.32, 14.122], [2.489, 2.655, 17.376], [5.631, 1.622, 24.481], [0.861, 6.872, 20.554], [3.731, 5.355, 20.855], [0.375, 0.328, 24.85], [5.719, 0.769, 20.749], [4.231, 0.822, 16.992], [2.293, 0.421, 20.667], [7.3, 9.683, 21.292], [8.715, 9.496, 19.144], [7.483, 1.694, 21.136], [7.38, 5.579, 24.868], [9.132, 6.876, 24.49], [3.88, 2.768, 24.91], [3.883, 4.213, 23.385], [2.13, 0.374, 22.898], [7.345, 7.512, 17.86], [3.883, 5.578, 24.86], [2.662, 2.214, 15.353], [10.396, 7.288, 17.276], [2.065, 2.113, 19.35], [3.238, 0.145, 15.003], [9.608, 9.508, 14.081], [8.948, 5.01, 15.884], [7.772, 3.085, 17.647], [4.069, 3.775, 17.103], [1.806, 4.645, 18.271], [4.073, 3.05, 11.689], [1.458, 8.138, 14.07], [0.623, 2.443, 14.328], [2.036, 4.045, 20.273], [5.971, 2.108, 19.174], [0.55, 3.008, 16.705], [1.974, 6.126, 13.451], [3.414, 5.868, 16.85], [7.38, 5.343, 17.394], [9.341, 1.661, 17.132], [2.795, 7.41, 18.563], [4.403, 3.398, 14.347], [4.64, 9.29, 13.71], [9.179, 5.073, 18.912], [6.191, 2.411, 10.321], [4.186, 9.143, 17.887], [8.497, 8.963, 16.748], [1.54, 5.516, 15.661], [9.114, 2.082, 15.034], [5.317, 7.441, 14.463], [5.149, 7.421, 19.995], [7.99, 3.638, 14.301]]}, "structure_after_r2SCAN": {"cell_angstrom": [10.5, 10.5, 30.0], "elements": "O O Si O O O O Si O O O Si O O O Si O Si Si O O O O O O O Si O Si Si O O O Si O O Si O Si O Si O O O O Si O O Si O Si O O O O Si O O Si O O Si Si O O Si Si O Si Si O O O Hf O Hf O Hf Hf Hf Hf Hf O O O O O Hf O O O O O O O Hf O Hf O Hf O Hf O O Hf O Hf O Hf O O O Hf O O O O Hf O O O O O Hf O Hf Hf O O O Hf O Hf O O O O Hf O Hf O O O O O O Lu O O O O O O O Eu Lu O O Eu Eu Eu Lu O Eu O O O Lu Eu O O Lu O Lu", "tags": "011101100111100111110100110110010101000001100110000011000111101100001101111222121222221211121211222122211122121111222122121211211211111122222121111111111111111111111111111111", "positions_angstrom": [[8.967, 6.445, 8.13], [7.417, 8.267, 14.653], [2.492, 2.877, 11.54], [4.87, 6.945, 9.6], [9.405, 0.626, 8.017], [0.342, 5.964, 11.886], [9.255, 4.717, 10.23], [9.169, 3.607, 6.262], [5.308, 5.463, 5.303], [5.697, 4.95, 10.819], [8.236, 8.527, 12.137], [7.609, 7.124, 11.662], [3.559, 6.391, 11.896], [7.286, 8.563, 7.894], [1.901, 3.538, 7.543], [0.662, 9.409, 13.525], [7.03, 10.537, 13.362], [2.046, 4.367, 8.918], [9.097, 0.004, 9.444], [2.462, 9.94, 9.717], [4.008, 9.13, 7.383], [3.635, 4.705, 9.058], [6.119, 5.39, 7.735], [0.86, 5.498, 8.804], [2.003, 1.326, 11.576], [4.62, 1.266, 13.68], [3.455, 10.267, 8.379], [7.713, 0.273, 16.763], [1.348, 0.038, 10.789], [6.698, 5.622, 6.184], [3.082, 10.198, 5.221], [2.174, 3.601, 12.969], [2.336, 0.606, 7.555], [8.054, 9.286, 13.542], [7.866, 4.524, 5.836], [10.335, 0.56, 10.345], [9.377, 0.523, 6.39], [7.292, 7.122, 5.828], [1.704, 3.716, 5.941], [3.676, 7.601, 5.088], [1.979, 0.696, 5.96], [0.964, 9.433, 11.917], [8.246, 5.816, 12.37], [3.804, 6.419, 7.267], [4.608, 0.813, 8.901], [5.644, 3.438, 11.376], [5.36, 0.086, 11.332], [8.884, 2.026, 5.937], [8.414, 7.812, 8.805], [9.402, 3.874, 7.847], [4.685, 5.792, 8.458], [0.396, 0.261, 5.812], [9.653, 3.704, 12.802], [6.275, 3.431, 12.86], [2.661, 4.949, 5.378], [9.754, 5.168, 8.752], [0.123, 4.007, 5.579], [1.748, 3.514, 10.257], [5.429, 0.073, 12.96], [6.019, 7.148, 12.124], [7.644, 7.176, 10.081], [7.172, 8.71, 6.26], [9.6, 4.991, 11.803], [7.482, 0.239, 9.761], [8.358, 9.813, 5.891], [4.127, 9.036, 5.766], [3.829, 6.07, 5.685], [2.122, 2.226, 5.384], [4.915, 6.362, 11.12], [5.936, 0.841, 9.999], [5.762, 9.239, 5.594], [9.453, 8.908, 9.315], [2.53, 10.094, 18.685], [6.318, 1.618, 16.98], [10.583, 10.155, 16.868], [4.036, 9.43, 23.222], [0.534, 5.549, 24.701], [2.283, 1.594, 24.325], [1.363, 8.869, 17.563], [7.532, 4.186, 23.232], [6.044, 5.651, 20.639], [2.284, 6.846, 24.33], [9.274, 5.597, 22.75], [7.536, 7.994, 24.756], [9.272, 0.346, 22.738], [0.534, 7.992, 24.752], [3.6, 9.194, 21.038], [0.534, 4.183, 23.227], [5.88, 9.81, 19.075], [6.26, 3.166, 15.592], [4.125, 1.403, 20.904], [5.787, 8.316, 22.941], [4.114, 5.735, 14.537], [2.283, 5.596, 22.746], [7.866, 6.806, 20.601], [-0.069, 5.202, 16.924], [7.531, 2.741, 24.754], [7.533, 9.432, 23.222], [9.28, 3.07, 22.938], [9.695, 5.769, 20.603], [9.283, 8.316, 22.938], [0.533, 9.431, 23.223], [7.528, 0.299, 24.696], [0.265, 4.166, 21.146], [7.238, 8.33, 19.485], [0.586, 10.119, 20.999], [9.28, 1.596, 24.324], [5.782, 3.07, 22.94], [3.107, 7.287, 20.481], [5.785, 5.598, 22.748], [5.12, 7.356, 16.484], [2.789, 8.848, 16.246], [7.858, 3.071, 19.521], [9.479, 1.724, 19.253], [4.035, 0.296, 24.695], [2.285, 3.067, 22.935], [0.534, 2.74, 24.747], [9.206, 0.227, 20.531], [5.781, 0.347, 22.736], [4.034, 7.991, 24.752], [6.318, 4.582, 19.04], [2.284, 8.317, 22.938], [7.681, 4.358, 21.148], [5.785, 6.845, 24.334], [1.346, 0.253, 14.135], [2.349, 2.954, 17.391], [5.782, 1.592, 24.325], [1.113, 6.582, 20.428], [3.931, 5.292, 20.805], [0.526, 0.299, 24.694], [5.906, 0.667, 20.578], [4.755, 0.371, 16.627], [2.463, 0.453, 20.47], [7.457, 9.618, 21.143], [8.957, 9.328, 19.062], [7.63, 1.636, 20.962], [7.531, 5.55, 24.712], [9.283, 6.847, 24.334], [4.031, 2.739, 24.754], [4.034, 4.183, 23.228], [2.281, 0.344, 22.742], [7.508, 7.352, 17.74], [4.034, 5.549, 24.704], [2.669, 2.097, 15.545], [10.633, 7.256, 17.232], [2.194, 2.301, 19.312], [3.311, 0.093, 15.011], [9.567, 9.614, 14.016], [8.788, 5.025, 15.78], [7.914, 2.99, 17.492], [3.98, 3.984, 16.869], [1.773, 4.765, 18.178], [4.091, 2.984, 11.466], [1.213, 8.045, 14.098], [0.694, 2.437, 14.278], [2.088, 4.268, 20.22], [6.147, 1.937, 18.963], [0.456, 3.085, 16.7], [1.904, 6.091, 13.322], [3.202, 6.054, 16.653], [6.932, 5.205, 17.073], [9.482, 1.533, 17.042], [2.921, 7.513, 18.56], [4.341, 3.446, 14.446], [4.651, 9.297, 13.673], [9.306, 4.951, 18.805], [6.275, 2.402, 10.3], [4.456, 9.02, 17.747], [8.773, 8.732, 16.583], [1.367, 5.31, 15.497], [9.159, 2.032, 14.957], [5.366, 7.46, 14.372], [5.302, 7.342, 19.902], [8.003, 3.531, 14.213]]}, "run_times": ["melt and quench of 2 cells with the learned potential PET-MAD, 64 runs (174 atoms): 2,977 to 5,186 s each on 4 vCPUs (AMD EPYC, Intel Xeon).", "r²SCAN relaxation in VASP, 128 runs (174 atoms): 2,202 to 7,858 s each on 16 vCPUs (AMD EPYC, Intel Xeon).", "HSE06 single point in VASP, 4 runs (174 atoms): 1,638 to 2,605 s each on 16 vCPUs (AMD EPYC, Intel Xeon)."]}